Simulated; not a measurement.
{"formula": "SrTi2O5", "space_group": "Cmcm", "property": "Seebeck coefficient against doping and temperature", "of": {"carriers": "electrons"}, "method": {"name": "Boltzmann equation at a constant relaxation time, on HSE06's bands with spin–orbit coupling, as our own script fitted them to its levels and r²SCAN's", "program": "The DFT code and BoltzTraP2 26.3.1", "known_error": "In our only tests with gaps over 1 eV in r²SCAN, on three oxides and TiCoSb, whose gaps reach 2.2 eV, it fell short of all 14 measured coefficients, typically by a third. Our checks add no k-points between the lines that a note describes, so a value can occasionally be off by several times what they show, above all where many bands cross near an edge, as in a supercell."}, "notes": ["Each mass is that of one parabolic band with as many electrons and the same conductivity or Seebeck coefficient.", "While one sign of carrier conducts, the coefficient depends on how the relaxation time changes with energy, and not on its length. The second set of values has scattering in proportion to the density of states, which in doped crystals missed measurements by more, nearly always falling short, and sometimes had the wrong sign.", "Doping only moves the Fermi level in the static crystal's bands, which is crude at 10²¹ per cm³. Phonon drag and polarons are left out, and whether the crystal can be so doped or so heated isn't calculated.", "The remaining notes are on the crystal's structure and ground state.", "The gap in r²SCAN is typically 20 to 30% too narrow, by our tests."], "caution": "Some of these results are doubtful; see the notes after them.", "structure": {"cell": {"a": 3.873, "b": 10.052, "c": 10.027}, "sites": [["Sr", "4c", 0, 0.0734, 0.25], ["Ti", "8f", 0, 0.3614, 0.059], ["O", "4c", 0, 0.3181, 0.25], ["O", "8f", 0, 0.1734, 0.5327], ["O", "8f", 0, 0.4581, 0.6104]], "relaxed_in": "r²SCAN", "starting_structure": "a calculated one from the Alexandria database"}, "values": {"net_doping_per_cm3": [1e+18, 1e+19, 1e+20, 1e+21], "seebeck_coefficient_microvolt_per_K": {"300 K": [-619, -422, -234, -78], "600 K": [-713, -514, -318, -135], "900 K": [-765, -567, -369, -180]}, "seebeck_coefficient_with_scattering_by_density_of_states_microvolt_per_K": {"300 K": [-544, -347, -162, -46], "600 K": [-648, -450, -255, -83], "900 K": [-706, -508, -311, -127]}, "seebeck_coefficient_by_axis_microvolt_per_K": {"a": {"300 K": [-634, -437, -248, -82], "600 K": [-721, -523, -326, -139], "900 K": [-769, -571, -373, -182]}, "b": {"300 K": [-563, -366, -176, -78], "600 K": [-698, -500, -309, -171], "900 K": [-787, -589, -394, -220]}, "c": {"300 K": [-601, -404, -215, -67], "600 K": [-694, -496, -300, -121], "900 K": [-752, -553, -356, -171]}}, "conductivity_over_relaxation_time_1e18_per_ohm_m_s": {"300 K": [0.015, 0.15, 1.5, 12], "600 K": [0.012, 0.12, 1.1, 9.5], "900 K": [0.0089, 0.089, 0.88, 7.7]}, "conductivity_over_relaxation_time_by_axis_1e18_per_ohm_m_s": {"a": {"300 K": [0.028, 0.28, 2.8, 26], "600 K": [0.024, 0.24, 2.3, 20], "900 K": [0.019, 0.19, 1.8, 16]}, "b": {"300 K": [0.002, 0.02, 0.17, 0.72], "600 K": [0.0011, 0.011, 0.1, 0.78], "900 K": [0.00086, 0.0086, 0.085, 0.76]}, "c": {"300 K": [0.016, 0.15, 1.5, 9.7], "600 K": [0.01, 0.1, 0.99, 7.5], "900 K": [0.0073, 0.073, 0.71, 5.9]}}, "fermi_level_above_the_conduction_band_bottom_eV": {"300 K": [-0.12, -0.06, 0.01, 0.11], "600 K": [-0.3, -0.18, -0.06, 0.09], "900 K": [-0.52, -0.34, -0.16, 0.04]}, "conductivity_mass_in_electron_masses": {"300 K": [1.9, 1.9, 1.9, 2.4], "600 K": [2.4, 2.4, 2.5, 3.0], "900 K": [3.2, 3.2, 3.2, 3.7]}, "seebeck_mass_in_electron_masses": {"300 K": [2.7, 2.7, 2.8, 2.7], "600 K": [2.7, 2.7, 2.7, 2.6], "900 K": [2.7, 2.7, 2.7, 2.7]}, "highest_power_factor_over_relaxation_time_1e10_W_per_m_K2_s": {"300 K": 10, "600 K": 19, "900 K": 25}, "doping_at_that_power_factor_per_cm3": {"300 K": 4e+20, "600 K": 6e+20, "900 K": 1e+21}, "seebeck_coefficient_at_that_power_factor_microvolt_per_K": {"300 K": -145, "600 K": -175, "900 K": -180}, "gap_of_these_bands_eV": 3.92}, "ground_state": {"method": "r²SCAN", "program": "dft", "energy_above_hull_meV_per_atom": 65, "magnetic_order": "none"}, "notes_on_the_results": {"notes": ["The bands are r²SCAN's, corrected by a fit to HSE06's own levels at 41 k-points. Near the edges the fit misses a point that is left out of it by about 3 meV, on average.", "The bands have a gap of 3.92 eV, against a gap of 2.75 eV in r²SCAN with spin–orbit coupling.", "Within 0.3 eV of their bottom, the conduction bands have minima at Γ (one valley) and at the zone-boundary point k = (0, 1, 0.5) (one valley, 0.13 eV higher). Here k is in the reciprocal axes of the conventional cell. Valleys with a barrier of under 15 meV between them count as one. Where two bands cross, the interpolation can make the crossing look like a valley.", "The sums count the calculated bands' states within 1.2 eV of the band edges, with BoltzTraP2's limit on the Fermi function's argument (fd._FD_XMAX) set to 60. For the second set, our script finds the mean squared velocity at each energy in bins of 0.005 meV, on up to eight randomly shifted k-meshes.", "BoltzTraP2 interpolated the bands from 1,269 k-points that symmetry leaves distinct, and misses further points near the edges by about 1 meV. The crystal's lattice planes lie up to 10.0 Å apart, so each k-point near a band edge was put on a line of 16 across the zone, at right angles to those planes. As a check, the sums were repeated with lines of half as many, and with a Fourier series that is smoother from one line to the next, each time with other random shifts. That changes the given tables of Seebeck coefficients and conductivities by 2% or less, with a coefficient's size taken as at least 86 μV/K and at most 500.", "The values without an axis are for grains of all orientations side by side. It can conduct under 5% as well along b as it does at best, so the coefficient there is of little use.", "The highest power factor is sought among the dopings of 10¹⁷ to 10²¹ per cm³ that give the coefficient the carriers' own sign, and leave the Fermi level within 0.5 eV of the gap. At 900 K it is still rising at one of those limits.", "The remaining notes are on the crystal's structure and ground state.", "Another structure of this formula, one built by analogy with a form of BaTi₂O₅, in space group C2, lies 53 meV per atom below the crystal."]}, "run_times": {"this_property": ["r²SCAN+SOC single point with band energies, 6 runs (16 atoms, 48 k-points): from 12 s (bands at 21 k-points) to 29 s (bands at 77 k-points) on 16 vCPUs, summing to 2.3 min.", "Gaussian-process model of a hybrid's correction to the bands, 3 runs: 1 to 2 s each on 4 vCPUs (Intel Xeon), summing to 5 s.", "HSE06+SOC single point with band energies, 2 runs (16 atoms, 24 k-points, light settings): 63 s (bands at 12 k-points) and 78 s (bands at 18 k-points) on 16 vCPUs (AMD EPYC).", "r²SCAN+SOC single point with band energies, 10 runs (16 atoms, 48 k-points): from 28 s (bands at 103 k-points) to 75 s (bands at 104 k-points) on 16 vCPUs (Intel Xeon), summing to 7.2 min.", "BoltzTraP2, band interpolation and Boltzmann transport, 3 runs (16 atoms, 16 bands): from 35 s (665 irreducible k-points) to 55 s (1,269 irreducible k-points) on 4 vCPUs (AMD EPYC), summing to 2.2 min.", "BoltzTraP2, band interpolation and search for valleys (16 atoms, 16 bands, 241 irreducible k-points): 4 s on 4 vCPUs (AMD EPYC).", "Together these used 3.3 vCPU-hours."]}}